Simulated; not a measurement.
{"formula": "CsTlPo2", "space_group": "I4/mcm", "property": "electric field gradients and quadrupole couplings", "method": {"name": "r²SCAN+rVV10", "program": "dft", "known_error": "In our tests on 74 crystals, 83 quadrupole couplings of various elements lay typically 10% from the measured ones, and within 25% four times in five, though small ones can be far off."}, "notes": ["The gradients are for atoms at rest. Vzz is the tensor's principal value of largest size. A coupling is the size of eQVzz/h, for the isotope's tabulated quadrupole moment Q (Stone, IAEA, INDC(NDS)-0833, 2021).", "Spin–orbit coupling is left out, which can move the gradients at and beside Tl and Po. In our tests it moved some heavy elements' by next to nothing, and Bi's in Bi₂Se₃ by over half.", "We haven't compared a gradient at Tl and Po with measurement, so the known error doesn't cover it.", "The remaining notes are on the crystal's structure and ground state.", "Nearly all the compounds of Po from which the hull is built are copies of like elements' compounds, so a missing competing phase is likelier than usual.", "Without spin–orbit coupling, the gap in r²SCAN+rVV10 of a compound of Pb, Bi or Po can be far wider than the real one, as it is in PbTe and Bi₂Te₃.", "With spin–orbit coupling a gap in r²SCAN+rVV10 is usually too narrow, so it needn't be nearer the real one than the gap without."], "values": {"sites": {"Cs": {"Vzz_1e21_V_per_m2": 7.07, "asymmetry": 0.0, "Vzz_axis": "along c (towards a neighbouring Cs)", "isotope": "133Cs", "quadrupole_coupling_size_MHz": 0.586, "highest_NQR_line_MHz": 0.126}, "Tl": {"Vzz_1e21_V_per_m2": -4.26, "asymmetry": 0.0}, "Po": {"Vzz_1e21_V_per_m2": -108, "asymmetry": 0.29}}}, "structure": {"cell": {"a": 9.272, "c": 7.734}, "sites": [["Cs", "4a", 0, 0, 0.25], ["Tl", "4b", 0, 0.5, 0.25], ["Po", "8h", 0.1743, 0.6743, 0]], "relaxed_in": "r²SCAN+rVV10", "starting_structure": "a guess, made by putting other elements into a structure that a learned potential had relaxed, and scaling its cell"}, "ground_state": {"method": "r²SCAN+rVV10", "program": "dft", "energy_above_hull_meV_per_atom": 48, "magnetic_order": "none"}, "notes_on_the_results": {"notes": ["The remaining notes are on the crystal's structure and ground state.", "Spin–orbit coupling takes the ground state's density of states at the Fermi level from 0.00 to 0.09 per eV per atom."]}, "run_times": {"this_property": ["r²SCAN+rVV10 single point with electric field gradients (8 atoms, 5×5×5 k-mesh): 34 s on 4 vCPUs (Intel Xeon)."]}}